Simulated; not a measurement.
{"formula": "IrSbS", "space_group": "P2_13", "property": "Mössbauer parameters", "of": {"nucleus": "121Sb"}, "method": {"name": "r²SCAN", "program": "dft", "known_error": "In our tests its isomer shifts missed 16 measured ones by 0.5 mm/s on average, and its quadrupole couplings missed 83 measured ones of various elements, three of them Sb's, by 10% in the median."}, "notes": ["The parameters are for atoms at rest. The coupling is eQVzz, for a tabulated quadrupole moment Q of −543 mb (Stone, IAEA, INDC(NDS)-0833, 2021).", "The isomer shift is against InSb, from the density at the nucleus by a straight line that is fitted to measured shifts. In our tests that line put InSb itself at +0.47 mm/s, and not at zero. How well it ranks similar crystals hasn't been tested.", "Spin–orbit coupling is left out, which can move the gradients at and beside Ir and Sb. In our tests it moved some heavy elements' by next to nothing, and Bi's in Bi₂Se₃ by over half.", "The remaining notes are on the crystal's structure and ground state.", "The gap in r²SCAN is typically 20 to 30% too narrow, by our tests.", "With spin–orbit coupling a gap in r²SCAN is usually too narrow, so it needn't be nearer the real one than the gap without."], "structure": {"cell": {"a": 6.073}, "sites": [["Ir", "4a", 0.0118, 0.0118, 0.0118], ["Sb", "4a", 0.3779, 0.3779, 0.3779], ["S", "4a", 0.6165, 0.6165, 0.6165]], "relaxed_in": "r²SCAN", "starting_structure": "a calculated one from the Materials Project"}, "values": {"sites": {"Sb": {"isomer_shift_mm_per_s": 0.38, "quadrupole_coupling_mm_per_s": -18.68, "Vzz_1e21_V_per_m2": 42.6, "asymmetry": 0, "Vzz_axis": "along ⟨111⟩ (towards a neighbouring S)"}}}, "ground_state": {"method": "r²SCAN", "program": "dft", "energy_above_hull_meV_per_atom": 0, "magnetic_order": "none"}, "notes_on_the_results": {"notes": ["By Löwdin's projections, Sb's valence shell holds 1.64 s and 3.04 p electrons, of which the p orbital along the axis of Vzz holds 0.76 electrons, and the two across it 1.14 each on average. These counts move charge from anions to cations, so they compare only between sites with like neighbours, and to about 0.03 electron. They can explain a change of tens of percent in a gradient, but no smaller one. In a few test crystals an s electron was worth about −19 mm/s of shift, and a p electron +1."]}, "run_times": {"this_property": ["r²SCAN single point with electric field gradients (12 atoms, 250 k-points): 8 s on 4 vCPUs (AMD EPYC).", "r²SCAN single point (12 atoms, 250 k-points): 11 s on 4 vCPUs (AMD EPYC).", "Together these used 76 vCPU-seconds."]}}